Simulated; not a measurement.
{"formula": "NiPd4Zn3", "space_group": "P4/mmm", "property": "orbital make-up of the electronic states", "method": {"name": "r²SCAN, with Löwdin's projections of the states", "program": "our DFT code", "known_error": "In our tests on 61 crystals, our DFT code and VASP agreed within 0.05 eV on a centre and 1 point on a share nine times in ten, but another choice of orbitals often changes a share by 10 to 60% of itself, and typically moves a centre by 0.1 eV, or by 0.3 for an early metal's d and 0.7 for a metal's p."}, "notes": ["Our DFT code projects the states on free atoms' orbitals, made orthogonal by Löwdin's method, and our own script averages over energy, so counts and shares are approximate.", "A shell's centre is the mean energy of the middle 80% of its filled states, over all its element's atoms, and its marks are the means around their 10% and 90% points. Its count includes its share of the bonds, so a formally empty shell has one too.", "In our tests against measurement (in arXiv:1505.05245 and arXiv:2007.11150), r²SCAN put the d states of Zn and Cd 1.6 to 3.2 eV too high.", "Energies are from the Fermi level, and states are counted down to −12 eV, or −17 for Zn 3d. A shell may have gaps between its marks, so its centre is a mean and needn't be a level. Weight in a distant band can pull a mark far out, and the centre too.", "Densities of states are of both spins, and are converged to about 5%, except beside narrow peaks and in dips. Those at the Fermi level are averaged over about 0.1 eV, so beside a steep edge they take in its tail.", "The rest of the states lies in shells that aren't named, such as most elements' outer s, or in no orbital, as between the atoms. Most metals' empty p shells aren't projected on, so their neighbours' counts and shares take in part of that weight.", "The remaining notes are on the crystal's structure and ground state.", "r²SCAN can give a metal moments that are too large, or that the real one lacks, and can choose the wrong order."], "values": {"filled_shells": {"Ni 3d": {"electrons_per_atom": 8.9, "centre_eV": -1.42, "lower_mark_eV": -3.7, "upper_mark_eV": -0.4}, "Pd 4d": {"electrons_per_atom": 9.5, "centre_eV": -3.32, "lower_mark_eV": -5.4, "upper_mark_eV": -1.7}, "Zn 3d": {"electrons_per_atom": 10.0, "centre_eV": -7.44, "lower_mark_eV": -7.8, "upper_mark_eV": -6.5}}, "states_at_the_fermi_level_per_eV_per_atom": 0.49, "mean_states_per_eV_per_atom_in_ranges_from_the_fermi_level": {"−1.5 to 0 eV": 0.84, "−0.3 to 0 eV": 0.45, "0 to 0.3 eV": 0.44, "0 to 1.5 eV": 0.35}, "shares_at_the_fermi_level_percent": {"Ni 3d": 41, "Pd 4d": 26, "the rest": 33}, "states_at_the_fermi_level_per_eV_per_atom_of_its_element": {"Ni 3d": 1.61, "Pd 4d": 0.25, "Zn 3d": 0.006}}, "structure": {"cell": {"a": 4.313, "c": 5.856}, "sites": [["Ni", "1a", 0, 0, 0], ["Pd", "4i", 0, 0.5, 0.248], ["Zn", "1b", 0, 0, 0.5], ["Zn", "1c", 0.5, 0.5, 0], ["Zn", "1d", 0.5, 0.5, 0.5]], "relaxed_in": "r²SCAN", "starting_structure": "a calculated one from the Alexandria database"}, "ground_state": {"method": "r²SCAN", "program": "our DFT code", "energy_above_hull_meV_per_atom": 37, "magnetic_order": "ferromagnetic"}, "notes_on_the_results": {"notes": ["Within 1.5 eV of the Fermi level the density of states, per eV and atom and averaged over about 0.1 eV, is highest (1.42) at −1.20 eV. It stays above half of that from −1.38 to −0.43 eV. Within 1.5 eV of the Fermi level it is lowest (0.27) at the upper end of that range."]}, "run_times": {"this_property": ["Our DFT code, r²SCAN single point with density of states (8 atoms, 384 k-points, 2,475-point k-mesh for the density of states, spin-polarised): 37 s on 16 vCPUs (AMD EPYC)."]}}